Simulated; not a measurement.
{"formula": "ZrNiAl", "space_group": "P-62m", "property": "relaxed structure and formation energy", "method": {"name": "r²SCAN", "program": "dft", "known_error": "On alloys and other crystals with few anions or none in our tests, it missed measured formation enthalpies by 0.05 eV per atom and volumes by 1.5% on average."}, "notes": ["A learned potential took the relaxation's first steps, and DFT finished it. No distortion of lower symmetry was looked for, except any that an order of spins or orbitals brings, so the crystal may be unstable against one.", "The hull is built from a list of measured and predicted phases of these elements, in the same method. Most of those were relaxed by a learned potential and then loosely by DFT, which in a few left the potential's cell as it was.", "In our tests the cohesive energies of 22 transition metals missed by 0.4 eV per atom on average, and a compound carries its elements' errors in proportion.", "The states at the Fermi level are averaged over about 0.1 eV.", "A label such as Ni1 counts that element's sites, in the structure's order.", "The formation energy is relative to ω-Zr (lower in r²SCAN than its usual form), ferromagnetic fcc Ni and fcc Al.", "Our list of phases has no other structure of this formula, so none was compared."], "values": {"formation_energy_eV_per_atom": -0.678, "energy_above_hull_meV_per_atom": 0, "cohesive_energy_eV_per_atom": 5.32, "band_gap_eV": 0.0, "states_at_fermi_level_per_eV_per_atom": 0.34, "unenhanced_sommerfeld_coefficient_mJ_per_K2_per_mol_of_atoms": 0.81, "density_g_per_cm3": 6.18, "volume_Å3_per_atom": 15.84, "magnetic_order": "none", "dimensions_of_bonding": 3, "is_polar": false, "nearest_neighbours_Å": {"Ni–Al": 2.44, "Zr–Ni": 2.71}, "neighbours": {"Zr": "5 Ni (4 at 2.71 and 1 at 2.82 Å), 6 Al (2 at 2.93 and 4 at 3.01 Å) and 6 Zr (2 at 3.47 and 4 at 3.61 Å)", "Ni1": "6 Al at 2.44 Å and 3 Zr at 2.82 Å", "Ni2": "3 Al at 2.64 Å and 6 Zr at 2.71 Å", "Al": "4 Ni (2 at 2.44 and 2 at 2.64 Å), 6 Zr (2 at 2.93 and 4 at 3.01 Å) and 2 Al at 2.96 Å"}, "shortest_distances_of_other_pairs_Å": {"Ni–Ni": 3.47}, "lowest_mixture_of_other_formulas": [{"formula": "Zr2Ni2Al", "space_group": "P4/mbm", "share_of_atoms": 0.556, "formation_energy_eV_per_atom": -0.576, "structure_is_by_analogy": true}, {"formula": "ZrNiAl2", "space_group": "Cmcm", "share_of_atoms": 0.444, "formation_energy_eV_per_atom": -0.67, "structure_is_from": "Alexandria"}], "energy_above_that_mixture_meV_per_atom": -60}, "structure": {"cell": {"a": 6.884, "c": 3.474}, "sites": [["Zr", "3f", 0.4092, 0, 0], ["Ni", "1a", 0, 0, 0], ["Ni", "2d", "1/3", "2/3", 0.5], ["Al", "3g", 0.752, 0, 0.5]], "relaxed_in": "r²SCAN", "before_relaxation": {"source": "a calculated one from the Materials Project", "space_group": "P-62m", "cell": {"a": 6.874, "c": 3.482}, "sites": [["Zr", "3f", 0.4099, 0, 0], ["Ni", "1a", 0, 0, 0], ["Ni", "2d", "1/3", "2/3", 0.5], ["Al", "3g", 0.7525, 0, 0.5]]}}, "notes_on_the_results": {"notes": ["The relaxed crystal is itself among the listed phases, one from the Materials Project, and the Materials Project or the COD lists a sample in its space group.", "No lower state came from starting with parallel or opposed spins."]}, "run_times": {"relaxation_and_ground_state": ["r²SCAN single point, 10 runs: from 8 s (9 atoms, 250 k-points, light settings) to 97 s (9 atoms, 250 k-points, spin-polarised, light settings) on 4 vCPUs, summing to 8.9 min.", "r²SCAN single point, 2 runs (18 atoms, 180 k-points, spin-polarised, light settings): 28 to 30 s each on 16 vCPUs (AMD EPYC).", "r²SCAN relaxation (9 atoms, 396 k-points, 5 steps): 1.9 min on 4 vCPUs (AMD EPYC).", "r²SCAN single point with band energies (9 atoms, 396 k-points, bands at 158 k-points): 7 s on 16 vCPUs (AMD EPYC).", "Together these used 61 vCPU-minutes."]}}